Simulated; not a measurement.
{"formula": "KHfS2F", "space_group": "P2_1/m", "property": "point defect", "of": {"defect": "Pm on K's site"}, "method": {"name": "r²SCAN supercell at one k-point, searched from several starting structures in PBEsol, corrected for its size, and set against HSE06's band edges, with the 4f electrons of Pm held in the core, as many as Pm³⁺ has", "program": "VASP 6.6.1, with our DFT code for the band edges and the permittivity, and pydefect 0.10.1 for the correction", "known_error": "This sort of defect wasn't checked systematically, but donors' levels deeper than 0.1 eV were 0.4 eV from measured ones on average, and anion vacancies' 0.6 eV; any level at which the 4f shell of Pm gains or loses an electron is missing, and so is any charge that needs one; formation energies were 0.5 eV off for Schottky and Frenkel pairs, nearly all in halides, and a like calculation of neutral oxygen vacancies was 0.8 eV off."}, "notes": ["Charges from +2 to 0 were calculated, in a supercell of 50 atoms whose images lie 10.3 Å apart. There, at one mean-value k-point, away from Γ, VASP relaxed ten defect structures with PBEsol, and then, with r²SCAN, the best at each charge that the defect held. A relaxation stops, often at its first step in the second functional, once it is predicted to gain under 4 meV more in the first or 8 meV in the second, and that gain is counted. One that runs out of steps may have up to 50 meV left. The size correction (after Kumagai and Oba) uses a static permittivity of 6 to 27 by axis.", "The 4f electrons of Pm are held in the core, so any band edge, level or trapping that they would bring is left out.", "The remaining notes are on the crystal's structure and ground state.", "The gap in r²SCAN is typically 20 to 30% too narrow, by our tests."], "caution": "Some of these results are doubtful; see the notes after them.", "values": {"host_band_gap_eV": 2.75, "stable_charges": [2, 1], "further_charges_may_be_stable": true, "transition_levels": [{"charges": "+2/+1", "above_valence_band_eV": null, "below_conduction_band_eV": null}], "formation_energy_with_fermi_level_at_valence_band_top_eV": {"+2": -3.06, "+1": null}, "formation_energy_with_fermi_level_in_mid_gap_eV": -0.31, "growth_for_these_energies": {"favours_the_defect": "most", "chemical_potentials_from_elements_at_0_K_eV": {"Pm": -3.29, "K": -1.55}, "in_equilibrium_with": ["solid K₂HfS₂F₂ from our own calculations", "solid PmF₃ (structure by analogy)", "solid KHf₂S₄ (structure by analogy)"]}, "unpaired_electrons_outside_4f_shells": {"+2": 0, "+1": 1}}, "structure": {"cell": {"a": 7.565, "b": 3.702, "c": 8.61, "beta": 107.87}, "sites": [["K", "2e", 0.203, 0.25, 0.3039], ["Hf", "2e", 0.3259, 0.25, 0.8231], ["S", "2e", 0.657, 0.25, 0.3662], ["S", "2e", 0.6822, 0.25, 0.9657], ["F", "2e", 0.0506, 0.25, 0.7591]], "relaxed_in": "r²SCAN", "starting_structure": "a guess, made by putting other elements into another crystal's structure, and relaxing or resizing it with learned potentials"}, "ground_state": {"method": "r²SCAN", "program": "our DFT code", "energy_above_hull_meV_per_atom": 0, "magnetic_order": "none"}, "notes_on_the_results": {"notes": ["Aligned by the mean electrostatic potential, HSE06's valence-band top lies 0.34 eV below r²SCAN's, and its conduction-band bottom 0.20 eV above r²SCAN's, whose gap is 2.21 eV with the supercell's settings. These values leave out spin–orbit coupling, which hardly changes the ground state's gap. Unless it is said below, a deep level stays put while those edges move, so its depth changes by that edge's shift.", "It isn't known whether the defect can turn negative.", "At a charge of +2, it has 2 F at 2.35 Å and 5 S at 2.84 to 3.30 Å, where K had 2 F at 2.60 Å and 5 S at 3.28 to 3.31 Å. At a charge of +1 the defect has the localised electron. 34% of its orbital is on one Hf, with 33% in all on two more Hf and 8% on one Pm nearby. The first Hf's bond to F, of 1.96 Å, hardly changes, and its 5 bonds to S, of 2.52 to 2.62 Å, lengthen by between 0.00 and 0.06 Å. Farther out, one Pm at 4.40 Å moves most, by 0.36 Å inwards.", "The following capture's numbers are only for information, and aren't settled, since the energy of one of its two charges isn't. At a charge of +1 the defect can capture a hole from the valence-band top, which frees 1.97 eV. The atoms then move, by 4.6 amu^½ Å in mass-weighted distance, and give 0.50 eV to phonons, so the emission peaks at 1.47 eV. Of that relaxation, 0.30 eV is the correction for the cell's size, mostly for the ions' polarisation beyond it. The motion and its forces are only those within the cell. By the forces that set off that motion, the phonons' mean energy is 29 meV, and so the Huang–Rhys factor is 17. That makes the band 0.29 eV wide at half its height in the cold, and 0.40 eV at 300 K. The two states' parabolas cross 1.1 eV up, which is the classical barrier to capture without light. Any error in HSE06's gap passes into these energies.", "At a charge of +1 the electron is loosely trapped. In our tests such ones came out up to 1.1 eV deeper than in HSE06, so that charge's energy and levels aren't settled. Whether a charge more negative than +1 is stable isn't known, since that turns on an energy that this method can't give.", "These numbers aren't settled, and are only for information. With the Fermi level at the valence-band top, the formation energy came out at −1.09 eV at a charge of +1 and 1.57 eV or less at 0. A bound isn't a run's energy, but that of the next charge with a weakly bound carrier added. A localised carrier's energy is from an orbital of the distorted cell without it, and moves with its band edge from r²SCAN to HSE06. Counted from the valence-band top, the runs put the level (+2/+1) at 1.97 eV.", "F₂ is taken as no richer than at 1000 K and 1 bar, and all else is at 0 K. With the Fermi level less than 1.53 eV above the valence-band top its energy is below zero, so it would form until it had pushed the Fermi level back.", "Only the nearest neighbours are listed, so longer bonds may be left out. HSE06 often makes so wide a gap too narrow, by a few tenths of an eV or, in the widest, by over 2 eV, so levels may lie further from one edge or both than is given, and one just inside the true gap may be missed. The edges' error also passes into the formation energies of charged states, and of those with a shallow or localised carrier."]}, "run_times": {"this_property": ["Our DFT code, r²SCAN single point (10 atoms, 36 k-points): 15 s on 4 vCPUs (Intel Xeon).", "Our DFT code, HSE06 single point with band energies (10 atoms, 48 k-points, bands at 2 k-points): 1.9 min on 16 vCPUs (Intel Xeon).", "Our DFT code, r²SCAN single point with band energies (10 atoms, 80 k-points, bands at 4 k-points): 20 s on 4 vCPUs (Intel Xeon).", "Our DFT code, r²SCAN DFPT Γ-point phonons, permittivity and Born charges with their ground state (10 atoms, 72 k-points, further k-points of its own for the field's response): 42 s on 16 vCPUs (AMD EPYC).", "pydefect, finite-size charge corrections, 17 runs: 2 to 3 s each on 4 vCPUs (Intel Xeon), summing to 40 s.", "Its runs, timed or not, include those on the perfect crystal, and any on an element, but not those behind its hull of competing phases."]}}